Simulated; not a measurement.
{"formula": "Ba4Mn3HfO12", "space_group": "R-3m", "property": "infrared spectrum", "method": {"name": "r²SCAN+U (U = 1.7 eV on Mn), from the harmonic vibrations at Γ and the Born charges, with those charges from Berry phases, and with the electronic permittivity in HSE06", "program": "dft", "known_error": "In our tests of r²SCAN on 200 measured infrared and Raman lines of 41 crystals, half of the frequencies were within 1.6% and nine in ten within 7%, soft ones worst, but no intensity was compared with a measurement; none of those tests was on a magnet."}, "notes": ["In our tests HSE06's electronic permittivity was 5% below the measured one in MnO, and 7 to 25% below PBEsol+U's in four oxides.", "By symmetry, the optical modes are 7A1g + 9Eg, seen in Raman spectra alone; 8A2u + 10Eu, seen in infrared spectra alone; and 2A1u + 2A2g, seen in neither.", "Only a few kinds of bond are examined in naming a mode's motion, so it may also stretch others.", "The lines are at their harmonic, transverse frequencies. Stability away from Γ wasn't calculated. Intensities are areas, averaged over directions and for a mole of the formula as it's written. A relative one has the largest as 100, and is null where symmetry forbids the line. Brackets give the direction of the field that is absorbed. Only the main shares of the kinetic energy are given.", "The values leave out spin–orbit coupling.", "The remaining notes are on the crystal's structure and ground state.", "In our tests on oxides, the gap in r²SCAN with a U missed measured ones by 0.5 eV on average, and was about as often too wide as too narrow.", "r²SCAN+U can choose the wrong magnetic order, or give one to a crystal that really has none."], "structure": {"cell": {"a": 5.732, "c": 28.128}, "sites": [["Ba", "6c", 0, 0, 0.2145], ["Ba", "6c", 0, 0, 0.3708], ["Mn", "3a", 0, 0, 0], ["Mn", "6c", 0, 0, 0.0889], ["Hf", "3b", 0, 0, 0.5], ["O", "18h", 0.1466, 0.8534, 0.9568], ["O", "18h", 0.1614, 0.8386, 0.1247]], "relaxed_in": "r²SCAN+U (U = 1.7 eV on Mn)", "starting_structure": "a guess, made by putting other elements into another crystal's structure, and relaxing or resizing it with learned potentials"}, "values": {"infrared_active_lines": 18, "strongest_line_cm-1": 552, "its_intensity_km_per_mol": 4188, "total_intensity_km_per_mol": 21304, "highest_polar_longitudinal_frequency_cm-1": 745, "lines": [{"frequency_cm-1": 87, "symmetry": "Eu (⊥ c)", "relative_intensity": 0, "raman_active": false, "kinetic_energy": "Ba 75%, Hf 16%"}, {"frequency_cm-1": 92, "symmetry": "A2u (∥ c)", "relative_intensity": 5, "raman_active": false, "kinetic_energy": "Ba 84%"}, {"frequency_cm-1": 93, "symmetry": "Eg", "relative_intensity": null, "raman_active": true, "kinetic_energy": "Ba 76%, O 17%"}, {"frequency_cm-1": 97, "symmetry": "A1g", "relative_intensity": null, "raman_active": true, "kinetic_energy": "Ba 100%"}, {"frequency_cm-1": 98, "symmetry": "A1g", "relative_intensity": null, "raman_active": true, "kinetic_energy": "Ba 99%"}, {"frequency_cm-1": 103, "symmetry": "A2u (∥ c)", "relative_intensity": 5, "raman_active": false, "kinetic_energy": "Ba 59%, Hf 20%"}, {"frequency_cm-1": 118, "symmetry": "Eg", "relative_intensity": null, "raman_active": true, "kinetic_energy": "Ba 92%"}, {"frequency_cm-1": 140, "symmetry": "Eu (⊥ c)", "relative_intensity": 17, "raman_active": false, "kinetic_energy": "Ba 59%, Hf 19%"}, {"frequency_cm-1": 145, "symmetry": "A2g", "relative_intensity": null, "raman_active": false, "kinetic_energy": "O 100%"}, {"frequency_cm-1": 147, "symmetry": "Eg", "relative_intensity": null, "raman_active": true, "kinetic_energy": "O 62%, Ba 30%"}, {"frequency_cm-1": 169, "symmetry": "Eu (⊥ c)", "relative_intensity": 22, "raman_active": false, "kinetic_energy": "O 42%, Mn 32%, Ba 16%"}, {"frequency_cm-1": 198, "symmetry": "A2u (∥ c)", "relative_intensity": 23, "raman_active": false, "kinetic_energy": "Hf 59%, O 23%"}, {"frequency_cm-1": 221, "symmetry": "A1u", "relative_intensity": null, "raman_active": false, "kinetic_energy": "O 100%"}, {"frequency_cm-1": 222, "symmetry": "Eu (⊥ c)", "relative_intensity": 50, "raman_active": false, "kinetic_energy": "O 65%, Hf 32%"}, {"frequency_cm-1": 245, "symmetry": "Eg", "relative_intensity": null, "raman_active": true, "kinetic_energy": "O 74%, Mn 24%"}, {"frequency_cm-1": 245, "symmetry": "A2g", "relative_intensity": null, "raman_active": false, "kinetic_energy": "O 100%"}, {"frequency_cm-1": 289, "symmetry": "A1u", "relative_intensity": null, "raman_active": false, "kinetic_energy": "O 100%"}, {"frequency_cm-1": 294, "symmetry": "A1g", "relative_intensity": null, "raman_active": true, "kinetic_energy": "Mn 58%, O 42%"}, {"frequency_cm-1": 294, "symmetry": "Eu (⊥ c)", "relative_intensity": 2, "raman_active": false, "kinetic_energy": "O 60%, Mn 36%"}, {"frequency_cm-1": 330, "symmetry": "Eu (⊥ c)", "relative_intensity": 15, "raman_active": false, "kinetic_energy": "O 50%, Mn 49%"}, {"frequency_cm-1": 331, "symmetry": "A2u (∥ c)", "relative_intensity": 80, "raman_active": false, "kinetic_energy": "O 63%, Mn 36%"}, {"frequency_cm-1": 381, "symmetry": "Eg", "relative_intensity": null, "raman_active": true, "kinetic_energy": "O 100%"}, {"frequency_cm-1": 396, "symmetry": "Eg", "relative_intensity": null, "raman_active": true, "kinetic_energy": "O 53%, Mn 47%", "motion": "stretches Mn–O"}, {"frequency_cm-1": 414, "symmetry": "A1g", "relative_intensity": null, "raman_active": true, "kinetic_energy": "O 83%, Mn 17%"}, {"frequency_cm-1": 420, "symmetry": "Eu (⊥ c)", "relative_intensity": 2, "raman_active": false, "kinetic_energy": "O 95%"}, {"frequency_cm-1": 426, "symmetry": "A2u (∥ c)", "relative_intensity": 27, "raman_active": false, "kinetic_energy": "Mn 75%, O 23%"}, {"frequency_cm-1": 431, "symmetry": "Eu (⊥ c)", "relative_intensity": 7, "raman_active": false, "kinetic_energy": "O 88%"}, {"frequency_cm-1": 433, "symmetry": "Eg", "relative_intensity": null, "raman_active": true, "kinetic_energy": "O 96%"}, {"frequency_cm-1": 469, "symmetry": "A2u (∥ c)", "relative_intensity": 60, "raman_active": false, "kinetic_energy": "O 82%, Mn 18%", "motion": "stretches Mn–O"}, {"frequency_cm-1": 540, "symmetry": "Eg", "relative_intensity": null, "raman_active": true, "kinetic_energy": "O 94%", "motion": "stretches Mn–O"}, {"frequency_cm-1": 552, "symmetry": "Eu (⊥ c)", "relative_intensity": 100, "raman_active": false, "kinetic_energy": "O 97%", "motion": "stretches Mn–O"}, {"frequency_cm-1": 567, "symmetry": "Eu (⊥ c)", "relative_intensity": 72, "raman_active": false, "kinetic_energy": "O 64%, Mn 36%", "motion": "stretches Mn–O"}, {"frequency_cm-1": 580, "symmetry": "Eg", "relative_intensity": null, "raman_active": true, "kinetic_energy": "O 98%", "motion": "stretches Mn–O"}, {"frequency_cm-1": 580, "symmetry": "A1g", "relative_intensity": null, "raman_active": true, "kinetic_energy": "O 80%, Mn 20%", "motion": "stretches Mn–O"}, {"frequency_cm-1": 625, "symmetry": "A2u (∥ c)", "relative_intensity": 13, "raman_active": false, "kinetic_energy": "O 88%", "motion": "stretches Mn–O"}, {"frequency_cm-1": 651, "symmetry": "A1g", "relative_intensity": null, "raman_active": true, "kinetic_energy": "O 100%", "motion": "stretches Mn–O"}, {"frequency_cm-1": 696, "symmetry": "A2u (∥ c)", "relative_intensity": 8, "raman_active": false, "kinetic_energy": "O 83%, Mn 15%", "motion": "stretches Mn–O"}, {"frequency_cm-1": 797, "symmetry": "A1g", "relative_intensity": null, "raman_active": true, "kinetic_energy": "O 96%", "motion": "stretches Mn–O"}]}, "ground_state": {"method": "r²SCAN+U", "program": "dft", "energy_above_hull_meV_per_atom": 0, "magnetic_order": "antiferromagnetic"}, "notes_on_the_results": {"notes": ["The Born charges, as means over directions and each element's atoms, are 2.90 for Ba, 3.83 for Mn, 6.90 for Hf and −2.50 for O. A line's dipole needn't follow from the mean Born charges, since their principal values run from 1.91 to 5.85 for Mn and from −5.09 to −1.32 for O."]}, "run_times": {"this_property": ["r²SCAN+U finite-difference Γ-point phonons with their ground state (40 atoms, 49 k-points, spin-polarised): 18 min on 16 vCPUs (AMD EPYC).", "r²SCAN+U single point with Berry-phase polarisation, 17 runs (40 atoms, 5×5×5 k-mesh, spin-polarised): 33 s to 3.0 min each on 16 vCPUs (AMD EPYC), summing to 31 min.", "HSE06 single point (40 atoms, 16 k-points, spin-polarised): 75 s on 16 vCPUs (AMD EPYC).", "HSE06 DFPT permittivity and Born charges with their ground state (40 atoms, 16 k-points, further k-points of its own for the field's response, spin-polarised): 13 min on 32 vCPUs (AMD EPYC).", "Together these used 21 vCPU-hours."]}}